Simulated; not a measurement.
{"formula": "LiCoPdF6", "space_group": "P4_2nm", "property": "relaxed structure and formation energy", "method": {"name": "r²SCAN+U (U = 2.3 eV on Co)", "program": "dft", "known_error": "On oxides and halides with a U in our tests, it missed measured formation enthalpies by 0.03 eV per atom and volumes by 1% on average. Its competing phases and elements may have used any of our builds. Put on one zero, their energies agreed within 0.13 meV per atom in nine of ten, but about one magnetic run in fifty ended in another state."}, "notes": ["A learned potential took the relaxation's first steps, and DFT finished it. No distortion of lower symmetry was looked for, except any that an order of spins or orbitals brings, so the crystal may be unstable against one.", "The hull is built from a list of measured and predicted phases of these elements, in the same method. Most of those were relaxed by a learned potential and then loosely by DFT, which in a few left the potential's cell as it was.", "The energies of the metals with a U, and of O₂, F₂ and Cl₂, each have a shift that is fitted to measured formation enthalpies.", "In our tests on fluorides of Cr and Co, the method favoured the metal's higher valence by about 0.2 eV per metal atom, which bears on the energy above the hull.", "A label such as F1 counts that element's sites, in the structure's order.", "The formation energy is relative to bcc Li, Co's fitted energy, fcc Pd (ferromagnetic in r²SCAN, unlike the real metal; the moments lower that metal by about 10 meV per Pd atom) and F₂'s fitted energy.", "Its gap is called direct or indirect in the zone of the magnetic cell, which is twice as large as the crystal's primitive cell and folds its bands.", "r²SCAN+U can choose the wrong magnetic order, or give one to a crystal that really has none."], "caution": "Some of these results are doubtful; see the notes after them.", "values": {"formation_energy_eV_per_atom": -2.162, "energy_above_hull_meV_per_atom": 18, "band_gap_eV": 0.52, "gap_is_direct": false, "least_direct_gap_eV": 0.54, "density_g_per_cm3": 4.64, "volume_Å3_per_atom": 11.38, "magnetic_order": "antiferromagnetic", "kind_of_order_is_decided_in_this_method": true, "net_moment_μB_per_formula_unit": 0.0, "dimensions_of_bonding": 3, "is_polar": true, "nearest_neighbours_Å": {"Pd–F": 1.95, "Co–F": 1.96, "Li–F": 1.96}, "neighbours": {"Li": "6 F (2 at 1.96, 2 at 2.01 and 2 at 2.12 Å) [LiF₆ octahedron, angles 76 to 102°]", "Co": "6 F (2 at 1.96, 2 at 2.03 and 2 at 2.09 Å) [CoF₆ octahedron, angles 78 to 101°]", "Pd": "6 F (2 at 1.95, 2 at 2.08 and 2 at 2.09 Å) [PdF₆ octahedron, angles 77 to 103°]", "F1": "1 Li at 1.96 Å, 1 Co at 2.03 Å and 1 Pd at 2.09 Å", "F2": "1 Pd at 1.95 Å, 1 Co at 2.09 Å and 1 Li at 2.12 Å", "F3": "1 Co at 1.96 Å, 1 Li at 2.01 Å and 1 Pd at 2.08 Å"}, "shortest_distances_of_other_pairs_Å": {"Li–Pd": 3.16, "Co–Pd": 3.19, "Li–Co": 3.29}, "lowest_mixture_of_other_formulas": [{"formula": "Li2PdF6", "space_group": "P4_2/mnm", "share_of_atoms": 0.5, "formation_energy_eV_per_atom": -2.31, "structure_is_from": "the Materials Project"}, {"formula": "CoF2", "space_group": "P4_2/mnm", "share_of_atoms": 0.333, "formation_energy_eV_per_atom": -2.363, "structure_is_from": "the Materials Project"}, {"formula": "PdF2", "space_group": "Pa-3", "share_of_atoms": 0.167, "formation_energy_eV_per_atom": -1.426, "structure_is_from": "the Materials Project"}], "energy_above_that_mixture_meV_per_atom": 18}, "structure": {"cell": {"a": 4.608, "c": 9.648}, "sites": [["Li", "2a", 0, 0, 0], ["Co", "2a", 0, 0, 0.3412], ["Pd", "2a", 0, 0, 0.6724], ["F", "4c", 0.1987, 0.1987, 0.5027], ["F", "4c", 0.201, 0.201, 0.1728], ["F", "4c", 0.1991, 0.1991, 0.8415]], "relaxed_in": "r²SCAN+U (U = 2.3 eV on Co)", "before_relaxation": {"source": "a calculated one from the Alexandria database", "space_group": "P4_2nm", "cell": {"a": 4.691, "c": 9.733}, "sites": [["Li", "2a", 0, 0, 0], ["Co", "2a", 0, 0, 0.3392], ["Pd", "2a", 0, 0, 0.6711], ["F", "4c", 0.1985, 0.1985, 0.5002], ["F", "4c", 0.2007, 0.2007, 0.172], ["F", "4c", 0.2014, 0.2014, 0.8413]]}}, "notes_on_the_results": {"notes": ["Through its 6 F, Li shares edges with 1 Co and 1 Pd, and corners with 4 Co and 4 Pd. Through its 6 F, Co shares edges with 1 Li and 1 Pd, and corners with 4 Li and 4 Pd. Through its 6 F, Pd shares edges with 1 Li and 1 Co, and corners with 4 Li and 4 Co.", "The PdF₂ in the mixture lies 2 meV per atom below its usual form, which is in space group P4_2/mnm (COD 2310524).", "Another structure of this formula, one from our own calculations in space group P-31c, lies 8 meV per atom above the crystal.", "Occupations of the d shells' natural orbitals, out of 1 for each spin, with U = 2.3 eV on Co: Co, majority 1.00 × 2, 0.99 × 2, 0.98 and minority 0.99, 0.97, 0.10, 0.08, 0.04.", "The electrons with a U may settle in several states, and this is the lowest that a search found in this cell.", "The crystal has moments on Pd, which has no U, and in our tests on such compounds the gap in r²SCAN+U was typically a third of HSE06's."]}, "run_times": {"relaxation_and_ground_state": ["The learned potential PET-OMat, first guess at the structure, which DFT may not use (18 atoms): 9 s on 4 vCPUs (AMD EPYC).", "r²SCAN+U single point, 17 runs: from 15 s (18 atoms, 75 k-points, spin-polarised) to 62 s (18 atoms, 192 k-points, spin-polarised) on 4 vCPUs, summing to 9.0 min.", "r²SCAN+U single point, 9 runs (spin-polarised): from 10 s (36 atoms, 32 k-points, light settings) to 28 s (36 atoms, 100 k-points) on 16 vCPUs, summing to 2.6 min.", "r²SCAN+U search for the lowest filling of the orbitals, 2 runs (spin-polarised, light settings): 43 s (36 atoms, 9 k-points) and 75 s (18 atoms, 16 k-points) on 4 vCPUs (Intel Xeon).", "r²SCAN+U relaxation, 6 runs: from 15 s (18 atoms, 192 k-points, 2 steps) to 56 s (36 atoms, 75 k-points, spin-polarised, 6 steps) on 16 vCPUs (Intel Xeon), summing to 3.2 min.", "r²SCAN+U single point with band energies, 2 runs (36 atoms, 100 k-points, spin-polarised): 36 s (bands at 10 k-points) and 90 s (bands at 35 k-points) on 16 vCPUs (Intel Xeon).", "Together these used 2.9 vCPU-hours."]}}